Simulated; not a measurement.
{"formula": "Cs2SrBr2Cl2", "space_group": "I4/mmm", "property": "band gap", "method": {"name": "HSE06, without phonons or spin–orbit coupling, but for the values that name the coupling", "program": "dft"}, "notes": ["The change that spin–orbit coupling makes to the gap is from HSE06 made self-consistent with it.", "Coordinates of k are in the reciprocal axes of the conventional cell."], "values": {"band_gap_eV": 5.75, "gap_type": "indirect, but nearly direct", "valence_top_at": "zone-boundary point k = (0.5, 0.5, 0)", "conduction_bottom_at": "Γ", "least_direct_gap_eV": 5.78, "least_direct_gap_at": "Γ", "band_gap_with_spin_orbit_eV": 5.62, "gap_type_with_spin_orbit": "direct", "valence_top_with_spin_orbit_at": "Γ", "least_direct_gap_with_spin_orbit_eV": 5.62}, "structure": {"cell": {"a": 5.58, "c": 18.066}, "sites": [["Cs", "4e", 0, 0, 0.362], ["Sr", "2a", 0, 0, 0], ["Br", "4e", 0, 0, 0.1664], ["Cl", "4c", 0, 0.5, 0]], "relaxed_in": "r²SCAN+rVV10", "starting_structure": "a calculated one, made by putting other elements into a structure from the Materials Project or the Crystallography Open Database and relaxing it with the learned potential PET-OMat"}, "ground_state": {"method": "r²SCAN+rVV10", "program": "dft", "energy_above_hull_meV_per_atom": 29, "band_gap_eV": 5.12, "magnetic_order": "none"}, "notes_on_the_results": {"on_the_method": {"known_error": "In our tests on ten ionic halides to which it gave 4 to 6 eV, HSE06 was 1.1 to 2.6 eV narrower than the measured band gap."}}, "run_times": {"this_property": ["HSE06 single point with band energies (7 atoms, 25 k-points, bands at 4 k-points): 8 s on 16 vCPUs (Intel Xeon).", "r²SCAN+SOC single point with band energies (7 atoms, 32 k-points, with a search for the band edges over many further k-points): 11 s on 16 vCPUs (AMD EPYC).", "HSE06+SOC single point with band energies (7 atoms, 25 k-points, bands at 1 k-point): 72 s on 16 vCPUs (Intel Xeon).", "r²SCAN single point, 2 runs (7 atoms): 8 s (147 k-points) and 9 s (32 k-points) on 4 vCPUs (Intel Xeon).", "r²SCAN single point with band energies, 3 runs (7 atoms, 32 k-points): from 8 s (bands at 10 k-points) to 15 s (bands at 50 k-points) on 4 vCPUs (Intel Xeon), summing to 32 s.", "Together these used 28 vCPU-minutes."]}}